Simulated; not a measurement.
{"material": "amorphous Si₀.₉Ga₀.₁O₁.₄₂N₀.₃₅ on Ga₂AsSb", "family": "amorphous insulators on silicon, germanium and other cubic channels", "design": {"channel": "Ga2AsSb", "host": "Si", "guest": "Ga", "share": 0.1, "nitrogen": 0.2}, "what": "band alignment of amorphous Si₀.₉Ga₀.₁O₁.₄₂N₀.₃₅ and Ga₂AsSb(001), as the mean of 10 stacks", "method": "A stack is periodic, with two abrupt interfaces on Ga₂AsSb(001), and has no native oxide, interlayer, hydrogen or fixed charge. Both of the channel's faces end in Ga. The insulator has just enough extra anions to take the electrons of the faces' cut bonds. The channel is an unstrained, ordered cell of eight atoms, and not a random alloy. The insulator was melted and quenched between the faces by the learned potential PET-MAD, with every mass set to 25 u, under restraints that keep the channel whole, its back bonds free of anions, the anions apart and the film unpolarised. Then r²SCAN relaxed it for up to about eight steps at one k-point, with the channel's inner planes held, and lined up the two sides by the potentials at their atoms. The insulator's edges are medians over 5 cells of the glass alone, which PET-MAD quenched and r²SCAN relaxed. They are from PBE0 with 1/ε∞ of exact exchange, in one snapshot of PET-MAD's zero-point and 300 K vibrations. The channel's edges are HSE06's at r²SCAN's lattice, with the valence edge raised as spin–orbit coupling raises r²SCAN's. The code is our DFT code, but for the channel's lattice and spin–orbit shift and the glass's ε∞, which are VASP's. The optical permittivity is from r²SCAN in VASP.", "check_against_measurements": {"summary": "This method failed its check, against internal photoemission from one group on 12 channels and photoemission from seven groups on silicon. Between channels, a change in the insulator's conduction edge over the channel's valence edge was 0.68 eV off (root mean square), where 0.5 was allowed and predicting no change gives 0.70. A change of insulator was 0.69 eV off for electrons, against 0.64, and 0.87 for holes, against 0.92. Without silica, both were about twice as far off as predicting no change. Against internal photoemission, the conduction edges of insulators other than silica lay 0.5 eV too low on silicon, on average, and 0.5 eV too high on germanium. Barriers for holes were 0.7 eV too high on average, and Al₂O₃'s and HfO₂'s on silicon 0.9 to 2.3 eV too high. Nine of the alloy channels weren't compared, SiGe among them. The channel's gap, which the barrier for electrons subtracts, is unchecked, as are the density, the permittivity and the bonds.", "properties": {}}, "caveats": ["The potential feels no long-range field, and it sets where the ions near the interface end up, and so the interface's dipole. Melting eight pairs again in r²SCAN moved their mean barriers by up to 0.7 eV, and the standard errors leave that out.", "A stack has a gap if r²SCAN gives it over 0.3 eV at its one k-point. The others are averaged in, and the mean is unsound if they are the majority.", "By our own rule, a cell is partly crystallised if its cations' strongest Bragg peak is over half a perfect crystal's. Glassy ones have 0.15 to 0.4 of it, and some lie between.", "The hybrid's gaps of these glasses can miss those of real films by about 2 eV either way. Silica's is 9.9 eV against a measured 8.9 (Afanas'ev and Stesmans, 2000)."], "percent_of_stacks_with_a_gap": 40.0, "channel_gap_ev": 0.405, "values": {"electron_barrier_ev": null, "hole_barrier_ev": null, "insulator_gap_ev": 7.387, "density_g_cm3": 2.592, "optical_permittivity": 2.548}, "standard_errors_of_sampling": {"electron_barrier_ev": 0.27, "hole_barrier_ev": 0.231, "insulator_gap_ev": 0.268, "density_g_cm3": 0.057, "optical_permittivity": 0.039}, "standard_deviation_between_stacks_ev": 0.634, "with_the_glass_edges_from": {"r2scan": {"electron_barrier_ev": null, "hole_barrier_ev": null}, "hse06": {"electron_barrier_ev": null, "hole_barrier_ev": null}, "dielectric_dependent_pbe0_at_rest": {"electron_barrier_ev": null, "hole_barrier_ev": null}}, "partly_crystallised_but_counted_with_the_rest": {"stacks": "0 of 10", "cells_of_the_glass": "0 of 5"}, "definitions": "The barrier for holes is the channel's valence edge less the insulator's, and that for electrons is the insulator's conduction edge less the channel's. By our own rule, the glass's valence edge passes over one filled level for every 20 anions, which in oxides usually puts it 0.2 to 0.7 eV under the highest, and with nitrogen can put it further. Its conduction edge passes over up to as many empty levels that are spread over fewer than ten atoms.", "notes_on_the_results": {"why_null": "Most of this design's stacks have no gap, so charge can cross their interfaces and pin the line-up. The mean barriers are left null, as are those of each stack with no gap."}, "run_times": ["r²SCAN and HSE06 on the channel's crystal in our DFT code (8 atoms): 91 s on 16 vCPUs (AMD EPYC).", "melt, quench and vibrations of the glass with PET-MAD, 6 runs (119 atoms): 2,761 to 3,071 s each on 4 vCPUs (AMD EPYC).", "r²SCAN relaxation of the glass in our DFT code, 5 runs (119 atoms): 201 to 391 s each on 16 vCPUs (Intel Xeon).", "levels of the glass in our DFT code, once with HSE06 and twice with dielectric-dependent PBE0, 5 runs (119 atoms): 186 to 902 s each on 16 vCPUs (AMD EPYC, Intel Xeon).", "r²SCAN relaxation of the glass in our DFT code, with no result: 1,004 s on 16 vCPUs (Intel Xeon).", "melt and quench of the insulator on the channel with PET-MAD, 10 runs (265 atoms): 810 to 1,502 s each on 16 vCPUs (AMD EPYC, Intel Xeon).", "r²SCAN relaxation of the stack in our DFT code, 10 runs (265 atoms): 335 to 1,090 s each on 16 vCPUs (AMD EPYC, Intel Xeon)."]}